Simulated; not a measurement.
{"formula": "Ti2NbMn", "space_group": "P4/mmm", "property": "magnetic ground state among collinear orders", "method": {"name": "r²SCAN", "program": "dft", "known_error": "On metals of V to Ni other than oxides and halides in our tests, it told rightly whether a magnet has a net moment or is an antiferromagnet in 82 of 96, made strong magnets' net moments 14% too large on average, and gave moments to 13 of 22 that have no magnetic order. Its competing phases and elements may have used any of our builds. Put on one zero, their energies agreed within 0.13 meV per atom in nine of ten, but about one magnetic run in fifty ended in another state."}, "structure": {"cell": {"a": 2.985, "c": 6.897}, "sites": [["Ti", "2g", 0, 0, 0.2941], ["Nb", "1c", 0.5, 0.5, 0], ["Mn", "1d", 0.5, 0.5, 0.5]], "relaxed_in": "r²SCAN", "starting_structure": "a calculated one from the Alexandria database"}, "values": {"magnetic_order": "none", "kind_of_order_is_decided_in_this_method": true, "net_moment_μB_per_formula_unit": 0.0}, "ground_state": {"method": "r²SCAN", "program": "dft", "energy_above_hull_meV_per_atom": 32}, "notes_on_the_results": {"notes": ["No lower state came from starting with parallel or opposed spins."]}}